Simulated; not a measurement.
{"series": "Co adatoms on Ge(100), with different endings", "what_changes": "the surface's ending", "about": "These values are gathered from the members' own records, and the series may have further members that aren't given here. A pair of members is compared in the methods that have both. The methods disagree on it if two put it in opposite orders, each by more than any stated margin, and it's otherwise too close to tell if one is within that margin. Signs are counted likewise. A percentage is null where the mean size is within the margin. Agreement between methods doesn't show that they're right.", "quantities": [{"quantity": "adsorption energy, in eV", "methods_and_checks": ["Plane-wave PAW in the DFT code. Sites and paths were searched on a learned potential that was corrected to each member's first method, and were converged in every semilocal one, while any hybrid's values are single points. An adsorption energy is from the clean slab and the free atom, and is negative where the atom binds. Against 26 measured adsorption energies of metal atoms, nearly all on metals, r²SCAN+rVV10's median error is 26% (0.53 eV; always guessing the measured median gives 15%), and it binds too strongly in 21. That misses our mark of 10%."], "members": [{"member": "Ge(100)-(2×1), with one H on each dimer atom", "note": "Its own record lists a doubt, and the adatom is only metastable on the surface. A rearranged structure has an adsorption energy of -2.69 eV in r²SCAN+rVV10. The search's lowest site opens no bond of the surface's caps. A separate start, with the atom inside one of the surface's bonds to H, ended with one Ge–H bond open, 0.95 eV higher in r²SCAN+rVV10. That is only a local minimum, and the search itself converged a lower one with such a bond open, 0.17 eV under its lowest site.", "r²SCAN+rVV10": -2.515, "rev-vdW-DF2": -3.098, "HSE06+D3(BJ)": -1.444}, {"member": "bare Ge(100), with buckled dimers (p(2×2))", "note": "Its own record lists a doubt, and the adatom is only metastable on the surface. A rearranged structure has an adsorption energy of -4.41 eV in r²SCAN+rVV10.", "r²SCAN+rVV10": -3.555, "rev-vdW-DF2": -4.361, "PBEsol": -4.92}], "agreement": {"margin": 0.02, "all methods": {"on_each_member's_sign": {"agree": 2, "disagree": 0}, "on_each_pair's_order": {"agree": 1, "disagree": 0}}, "rev-vdW-DF2 against r²SCAN+rVV10": {"on_each_member's_sign": {"agree": 2, "disagree": 0}, "on_each_pair's_order": {"agree": 1, "disagree": 0}, "mean_difference": -0.694, "mean_absolute_difference_as_percent_of_the_mean_size": 22.9, "mean_absolute_difference_in_changes_between_members_as_percent_of_their_mean_size": 21.4}}}]}